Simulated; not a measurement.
{"formula": "NaTlBeCl4", "space_group": "P2_1/m", "property": "band gap", "method": {"name": "HSE06, without phonons or spin–orbit coupling, but for the values that name the coupling", "program": "dft", "known_error": "In our tests on ten halides of Tl or Pb, HSE06 without spin–orbit coupling missed the measured gap by 0.3 eV on average, either way."}, "notes": ["HSE06's band edges were sought on its k-mesh, at points where the ground state's bands lie at or near their edges, and where its own levels pointed to a narrower gap. So a place that symmetry doesn't fix is usually taken from those bands, and is only rough.", "The change that spin–orbit coupling makes to the gap is from HSE06 made self-consistent with it.", "In our tests on five halides of Tl or Pb, HSE06's gap with the coupling was 0.4 to 1.0 eV narrower than the measured one.", "Coordinates of k are in the reciprocal axes of the conventional cell."], "values": {"band_gap_eV": 5.41, "gap_type": "indirect", "valence_top_at": "near k = (0, 0.33, 0.5)", "conduction_bottom_at": "Γ", "least_direct_gap_eV": 5.82, "least_direct_gap_at": "near k = (0.5, 0.48, 0)", "band_gap_with_spin_orbit_eV": 5.09, "least_direct_gap_with_spin_orbit_eV": 5.27}, "structure": {"cell": {"a": 6.234, "b": 6.651, "c": 8.513, "beta": 109.52}, "sites": [["Na", "2e", 0.2226, 0.25, 0.0484], ["Tl", "2e", 0.2766, 0.25, 0.5754], ["Be", "2e", 0.7968, 0.25, 0.187], ["Cl", "2e", 0.5958, 0.25, 0.9466], ["Cl", "2e", 0.6131, 0.25, 0.3438], ["Cl", "4f", -0.0047, 0.5062, 0.7693]], "relaxed_in": "r²SCAN+rVV10", "starting_structure": "a calculated one from the Alexandria database"}, "ground_state": {"method": "r²SCAN+rVV10", "program": "dft", "energy_above_hull_meV_per_atom": 7, "band_gap_eV": 4.77, "band_gap_with_spin_orbit_eV": 4.43, "magnetic_order": "none"}, "run_times": {"this_property": ["HSE06 single point with band energies, 2 runs (14 atoms): 8 s (12 k-points, bands at 2 k-points) and 18 s (3×3×3 k-mesh, bands at 10 k-points) on 16 vCPUs (AMD EPYC).", "HSE06+SOC single point with band energies (14 atoms, 12 k-points, bands at 2 k-points): 62 s on 16 vCPUs (AMD EPYC).", "Together these used 23 vCPU-minutes."]}}